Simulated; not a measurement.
{"formula": "VMn2Pd5", "space_group": "Pbam", "property": "orbital make-up of the electronic states", "method": {"name": "r²SCAN, with Löwdin's projections of the states", "program": "our DFT code", "known_error": "In our tests on 61 crystals, our DFT code and VASP agreed within 0.05 eV on a centre and 1 point on a share nine times in ten, but another choice of orbitals often changes a share by 10 to 60% of itself, and typically moves a centre by 0.1 eV, or by 0.3 for an early metal's d and 0.7 for a metal's p."}, "notes": ["Our DFT code projects the states on free atoms' orbitals, made orthogonal by Löwdin's method, and our own script averages over energy, so counts and shares are approximate.", "A shell's centre is the mean energy of the middle 80% of its filled states, over all its element's atoms, and its marks are the means around their 10% and 90% points. Its count includes its share of the bonds, so a formally empty shell has one too.", "Energies are from the Fermi level, and states are counted down to −12 eV, or −17 for V 3d. A shell may have gaps between its marks, so its centre is a mean and needn't be a level. Weight in a distant band can pull a mark far out, and the centre too.", "Densities of states are of both spins, and are converged to about 5%, except beside narrow peaks and in dips. Those at the Fermi level are averaged over about 0.1 eV, so beside a steep edge they take in its tail.", "The rest of the states lies in shells that aren't named, such as most elements' outer s, or in no orbital, as between the atoms. Most metals' empty p shells aren't projected on, so their neighbours' counts and shares take in part of that weight.", "The remaining notes are on the crystal's structure and ground state.", "r²SCAN can give a metal moments that are too large, or that the real one lacks, and can choose the wrong order."], "structure": {"cell": {"a": 5.481, "b": 10.958, "c": 3.929}, "sites": [["V", "2a", 0, 0, 0], ["Mn", "4h", 0.2258, 0.3696, 0.5], ["Pd", "2c", 0, 0.5, 0], ["Pd", "4g", 0.0266, 0.7551, 0], ["Pd", "4h", 0.2271, 0.1173, 0.5]], "relaxed_in": "r²SCAN", "starting_structure": "a calculated one from the Alexandria database"}, "values": {"filled_shells": {"V 3d": {"electrons_per_atom": 3.7, "centre_eV": -1.72, "lower_mark_eV": -4.4, "upper_mark_eV": -0.2}, "Mn 3d": {"electrons_per_atom": 5.5, "centre_eV": -3.04, "lower_mark_eV": -4.8, "upper_mark_eV": -1.2}, "Pd 4d": {"electrons_per_atom": 9.4, "centre_eV": -3.12, "lower_mark_eV": -4.9, "upper_mark_eV": -1.2}}, "states_at_the_fermi_level_per_eV_per_atom": 0.65, "mean_states_per_eV_per_atom_in_ranges_from_the_fermi_level": {"−1.5 to 0 eV": 0.97, "−0.3 to 0 eV": 0.63, "0 to 0.3 eV": 0.56, "0 to 1.5 eV": 0.42}, "shares_at_the_fermi_level_percent": {"V 3d": 35, "Pd 4d": 29, "Mn 3d": 11, "the rest": 25}, "states_at_the_fermi_level_per_eV_per_atom_of_its_element": {"V 3d": 1.79, "Mn 3d": 0.29, "Pd 4d": 0.3}}, "ground_state": {"method": "r²SCAN", "program": "our DFT code", "energy_above_hull_meV_per_atom": 30, "magnetic_order": "ferrimagnetic"}, "notes_on_the_results": {"notes": ["Within 1.5 eV of the Fermi level the density of states, per eV and atom and averaged over about 0.1 eV, is highest (1.46) at the lower end of that range. Within 1.5 eV of the Fermi level it is lowest (0.26) at +1.20 eV."]}, "run_times": {"this_property": ["Our DFT code, r²SCAN single point with density of states (16 atoms, 252 k-points, 1,224-point k-mesh for the density of states, spin-polarised): 2.4 min on 16 vCPUs (AMD EPYC)."]}}